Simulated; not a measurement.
{"formula": "BaZnGaGe2", "space_group": "I-4m2", "property": "plasma frequency and Fermi velocity", "method": {"name": "r²SCAN", "program": "The DFT code and BoltzTraP2 26.3.1", "known_error": "In our tests on 28 metals, its plasma frequencies missed the measured ones by 13% in the median and were mostly too high, most of all in the magnets Fe and FeSn, at 1.7 and 2.6 times the measured."}, "notes": ["BoltzTraP2 interpolated the bands from 180 irreducible k-points. The sums over the Fermi surface are at 300 K, without spin–orbit coupling. The plasma frequency is Drude's, unscreened. All electrons are taken to have one mean free path λ, which isn't calculated. Correlations that make electrons heavier are left out."], "values": {"plasma_frequency_eV": 4.25, "rms_fermi_velocity_1e5_m_per_s": 8.79, "resistivity_times_mean_free_path_1e-16_ohm_m2": 25.2, "lowest_plasma_frequency_eV": 2.04, "highest_plasma_frequency_eV": 5.01, "resistivity_times_mean_free_path_along_best_axis_1e-16_ohm_m2": 18.7, "resistivity_times_mean_free_path_along_worst_axis_1e-16_ohm_m2": 82.1}, "structure": {"cell": {"a": 4.713, "c": 10.085}, "sites": [["Ba", "2a", 0, 0, 0], ["Zn", "2c", 0, 0.5, 0.25], ["Ga", "2d", 0, 0.5, 0.75], ["Ge", "4e", 0, 0, 0.372]], "relaxed_in": "r²SCAN", "starting_structure": "a calculated one from the Alexandria database"}, "ground_state": {"method": "r²SCAN", "program": "dft", "energy_above_hull_meV_per_atom": 65, "magnetic_order": "none"}, "notes_on_the_results": {"notes": ["The plasma frequency is 5.01 eV in the ab plane and 2.04 along c, with a root mean square of 4.25. On their own k-mesh, these sums have 0.20 states per eV and atom at the Fermi level.", "The resistivity times λ is 18.7 × 10⁻¹⁶ Ω m² in the ab plane and 82.1 along c, with a harmonic mean of 25.2."]}, "run_times": {"this_property": ["r²SCAN single point with band energies, 3 runs (5 atoms, 400 k-points): from 16 s (bands at 66 k-points) to 31 s (bands at 320 k-points) on 4 vCPUs (AMD EPYC), summing to 74 s.", "BoltzTraP2, band interpolation and Boltzmann transport, 2 runs (5 atoms, 4 bands): 9 s (66 irreducible k-points) and 9 s (180 irreducible k-points) on 4 vCPUs (Intel Xeon).", "Together these used 6.1 vCPU-minutes."]}}